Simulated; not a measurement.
{"series": "Guests making the same hops into vacancies of amorphous Ru₅₀Ti₅₀, in which only the guest changes", "guest": "Si", "host": "amorphous Ru₅₀Ti₅₀", "what": "One Si atom on a site of Ru or Ti, hopping into a vacancy of that site's element beside it. A real glass needn't diffuse by vacancies, which can close up, above all when it's warm.", "method": "Plane-wave PAW DFT in our DFT code, in neutral cells at the host's own lattice, with a Gaussian smearing of 0.1 eV and no vibrational terms. r²SCAN relaxed the atoms to about 0.025 eV/Å, and ran climbing-image elastic bands to 0.06, at the one k-point (¼, ¼, ¼) and without the program's default test that a top has only one unstable direction. Its energies are single points with a search for lower electronic states, on a shifted 2×2×2 mesh, with a smooth cutoff centred on 510 eV, and are extrapolated to no smearing. PBEsol and RPBE have the same structures, scaled to the host's volume in that functional, with no relaxation or search of their own, so a very low barrier can come out negative. They start from r²SCAN's state, or for a foreign guest from V to Ni afresh, with a moment on it.", "search": "The learned potential PET-MAD-S 1.6 tried 24 random vacancies, each with up to three of its nearest like atoms. 20 stayed open at both ends of a hop with a barrier, and each took its easiest such hop. r²SCAN ran 12 of them for the host's own atom, and these are among those that it confirmed. So they aren't a fair sample of all its sites, and probably favour that atom over a guest. A guest starts from that atom's band. The potential also relaxed three bowed paths for it, and r²SCAN ran the lowest that went another way, if that was about as low. Other neighbours' hops, and the vacancy's way back round the guest, weren't tried.", "definitions": "The substitution energy is that of exchanging a host atom for the guest, with both elements as reservoirs. It and the binding count from any lower state to which the host relaxed once its atom was put back (host_settled_by_eV). A vacancy's formation energy is against its own element too. The binding is positive where the guest makes the vacancy cheaper to form. The barrier is the path's top over its start. The activation over the host's own atom is the guest's barrier, less that atom's on the same hop and less the binding. An element's reference is its crystal, relaxed in each functional: diamond-type Si; hexagonal close-packed Ru; hexagonal close-packed Ti. A rate is (kT/h) exp(−barrier/kT), with that prefactor assumed, for a guest that is already at the start. It ignores the hop back, and so is no rate of diffusion. Neighbours lie within 0.45 Å of the sum of the two covalent radii. Charges and volumes are Bader's, and are null where the program warned of unstable basins at or beside the guest, and for Be, whose charges proved erratic. Moments are Hirshfeld's, and in a host that is otherwise no magnet a small one on the cell alone may be an artefact. atoms_near lists those within 3.6 Å of the guest, by their x, y and z from it in Å. band is at the one k-point, and gives each image's distance of the guest from its start in Å, and its energy in eV. Of the other bands, an unfinished one was usually stopped as too high, so its top is no saddle, and one to no well ends under 0.05 eV below its top. band's_warnings are the program's own codes. estimated_change_at_a_relaxed_volume_eV comes from the pressures and the bulk modulus, and isn't included in any value.", "lab_check": "This missed its check. In 14 cases in glasses of metals alone, changes between guests in the main method's mean activation over the host's own atom were set against those in measured activation energies of diffusion (Hahn et al., 1987; Dörner and Mehrer, 1991; Sharma et al., 1994; Faupel et al., 2003). They were off by a mean of 0.28 eV, or 99% of their measured size, and 3 of the 6 over 0.3 eV had the right sign. No barrier, binding, substitution energy or vacancy's energy was checked by itself.", "known_errors": "Sites differ, and one guest's barriers in one host scatter by a median 60% of their mean. A missed path leaves a barrier too high. Twice as many bowed paths from another seed moved 48 barriers by a mean of 0.000 eV (0.0% of their mean size). Going from the one k-point to the mesh moved 1309 barriers of voids and vacancies by a mean of 0.05 eV (5% of their mean size), and a 3×3×3 mesh then moved 16 voids' barriers by a mean of 0.02 eV (1% of their mean size). VASP's r²SCAN, on the same structures, differed from 23 barriers by a mean of 0.005 eV (0.5% of their mean size). The test of a top's order left 13 voids' barriers unchanged, 12 of them in metallic glasses. Three more, in trial cells of nitrides, gave no comparison, as the repeat found a lower start. No larger cell was tried.", "the_host": {"cells": "3 periodic cells with no surface, chosen from four or five for a low energy and no strong Bragg peak, though so small a cell can be partly ordered or demixed. Learned potentials quenched them from the melt (NEP89, under 1 GPa, at about 100 K/ps; PET-MAD-S 1.6 at about 100 and 2000 K/ps). The learned PET-MAD-S 1.6 annealed each briefly and kept whichever of 510 or more local disturbances, swaps of unlike atoms among them, lowered it, and r²SCAN relaxed it to about zero stress. Such a glass can still settle further, and a deposited film can be more porous, less pure or crystalline.", "atoms_in_a_cell": {"Ru": 50, "Ti": 50}, "in_r²SCAN_without_spin": {"density_g_cm3": 8.17, "one_cell's_rough_bulk_modulus_GPa": 200, "states_at_the_Fermi_level_per_eV_and_atom": 0.7, "mean_Bader_charges_e": {"Ru": -1.29, "Ti": 1.29}}}, "over_the_hops": {"on_Ru_sites": {"substitution_energy_eV": {"count": 3, "mean": {"r²SCAN": -0.97, "PBEsol": -1.17, "RPBE": -0.95}, "r²SCAN's_range": [-1.54, -0.68], "r²SCAN's_standard_error": 0.29, "methods'_agreement_beyond_0.05_eV": {"on_each_member's_sign": {"agree": 3, "disagree": 0}, "on_each_pair's_order": {"agree": 2, "disagree": 0, "too_close_to_tell": 1}}}, "binding_to_the_vacancy_eV": {"count": 3, "mean": {"r²SCAN": -0.11, "PBEsol": -0.11, "RPBE": -0.12}, "r²SCAN's_range": [-0.43, 0.12], "r²SCAN's_standard_error": 0.17, "methods'_agreement_beyond_0.05_eV": {"on_each_member's_sign": {"agree": 1, "disagree": 0, "too_close_to_tell": 2}, "on_each_pair's_order": {"agree": 3, "disagree": 0}}}, "barrier_eV": {"count": 3, "mean": {"r²SCAN": 0.58, "PBEsol": 0.55, "RPBE": 0.51}, "r²SCAN's_range": [0.45, 0.74], "r²SCAN's_standard_error": 0.09, "methods'_agreement_beyond_0.05_eV": {"on_each_member's_sign": {"agree": 3, "disagree": 0}, "on_each_pair's_order": {"agree": 3, "disagree": 0}}}, "activation_over_the_host's_own_atom_eV": {"count": 3, "mean": {"r²SCAN": -0.03, "PBEsol": -0.03, "RPBE": -0.03}, "r²SCAN's_range": [-0.28, 0.14], "r²SCAN's_standard_error": 0.13, "methods'_agreement_beyond_0.05_eV": {"on_each_member's_sign": {"agree": 2, "disagree": 0, "too_close_to_tell": 1}, "on_each_pair's_order": {"agree": 2, "disagree": 0, "too_close_to_tell": 1}}}}, "on_Ti_sites": {"substitution_energy_eV": {"count": 1, "mean": {"r²SCAN": -0.44, "PBEsol": -0.67, "RPBE": -0.46}, "methods'_agreement_beyond_0.05_eV": {"on_each_member's_sign": {"agree": 1, "disagree": 0}}}, "binding_to_the_vacancy_eV": null, "barrier_eV": null, "activation_over_the_host's_own_atom_eV": null}}, "hops": [{"hop": 1, "cell": 1, "between_sites_of": "Ru", "barrier_eV": {"r²SCAN": 0.55, "PBEsol": 0.55, "RPBE": 0.49}, "end_over_start_eV": {"r²SCAN": 0.12, "PBEsol": 0.18, "RPBE": 0.14}, "substitution_energy_eV": {"r²SCAN": -0.69, "PBEsol": -0.92}, "binding_to_the_vacancy_eV": {"r²SCAN": 0.12, "PBEsol": 0.1, "RPBE": 0.04}, "activation_over_the_host's_own_atom_eV": {"r²SCAN": -0.28, "PBEsol": -0.28, "RPBE": -0.23}, "barrier_of_the_host's_own_atom_eV": {"r²SCAN": 0.7, "RPBE": 0.68}, "vacancy's_formation_energy_with_no_guest_eV": {"r²SCAN": 1.43, "PBEsol": 1.34, "RPBE": 1.22}, "log10_of_the_hop's_rate_per_s": {"100 °C": {"r²SCAN": 5.5, "PBEsol": 5.5, "RPBE": 6.3, "spread": 0.8}, "400 °C": {"r²SCAN": 9.0, "PBEsol": 9.0, "RPBE": 9.5, "spread": 0.5}}, "in_r²SCAN": {"with_no_vacancy": {"distance_from_the_site_Å": 0.6, "neighbours": {"Ru": {"count": 3, "shortest_Å": 2.38, "mean_Å": 2.49}, "Ti": {"count": 7, "shortest_Å": 2.58, "mean_Å": 2.77}}, "charge_e": -0.9, "volume_Å³": 18.1, "moment_μB": 0.0}, "at_the_start": {"neighbours": {"Ru": {"count": 2, "shortest_Å": 2.53, "mean_Å": 2.55}, "Ti": {"count": 8, "shortest_Å": 2.67, "mean_Å": 2.81}}, "charge_e": -1.31, "volume_Å³": 21.7, "moment_μB": 0.0, "atoms_near": "Ru 1.45 -2.05 -0.33; Ru 2.44 0.52 0.63; Ti -2.39 -1.05 -0.60; Ti 0.47 1.52 2.22; Ti -0.88 1.20 -2.34; Ti 2.03 0.10 -1.89; Ti -0.19 -1.73 -2.23; Ti 0.58 2.77 -0.25; Ti -1.76 -0.51 2.22; Ti -2.29 1.74 0.64; Ti -0.59 -3.18 0.60"}, "at_the_top": {"neighbours": {"Ru": {"count": 2, "shortest_Å": 2.35, "mean_Å": 2.4}, "Ti": {"count": 4, "shortest_Å": 2.55, "mean_Å": 2.72}}, "charge_e": -0.68, "volume_Å³": 20.4, "moment_μB": 0.0, "atoms_near": "Ru 1.19 -1.59 -1.26; Ru 2.24 0.99 -0.19; Ti 0.15 2.03 1.53; Ti -2.12 0.06 1.47; Ti -2.49 -0.55 -1.32; Ti -0.85 -2.73 -0.22; Ru 2.06 0.06 2.48; Ti 2.87 -1.44 0.79; Ti 1.88 0.51 -2.71; Ru 0.86 -2.54 1.99; Ti 0.37 3.23 -0.98; Ti -0.42 -1.37 -3.22; Ti -2.71 2.34 -0.07"}, "moving_most_across_the_top": "the guest", "at_the_end": {"neighbours": {"Ru": {"count": 5, "shortest_Å": 2.43, "mean_Å": 2.64}, "Ti": {"count": 5, "shortest_Å": 2.6, "mean_Å": 2.74}}, "charge_e": -0.54, "volume_Å³": 17.5, "moment_μB": 0.0}, "jump_Å": 1.93, "neighbours_left_behind": 6, "other_atoms_that_moved_over_1_Å": [], "band": [[0.0, 0.0], [0.2, 0.1], [0.6, 0.43], [1.0, 0.61], [1.4, 0.46], [1.7, 0.18], [1.9, 0.09]], "moved_with_spin": false, "rise_in_the_cell's_pressure_from_start_to_top_GPa": 0.37, "estimated_change_at_a_relaxed_volume_eV": {"barrier": 0.02}}}, {"hop": 2, "cell": 1, "between_sites_of": "Ru", "barrier_eV": {"r²SCAN": 0.45, "PBEsol": 0.4, "RPBE": 0.42}, "end_over_start_eV": {"r²SCAN": 0.06, "PBEsol": 0.09, "RPBE": 0.05}, "substitution_energy_eV": {"r²SCAN": -0.68, "PBEsol": -0.87, "RPBE": -0.66}, "binding_to_the_vacancy_eV": {"r²SCAN": -0.43, "PBEsol": -0.37, "RPBE": -0.36}, "activation_over_the_host's_own_atom_eV": {"r²SCAN": 0.14, "PBEsol": 0.08, "RPBE": 0.11}, "barrier_of_the_host's_own_atom_eV": {"r²SCAN": 0.74, "PBEsol": 0.69, "RPBE": 0.67}, "vacancy's_formation_energy_with_no_guest_eV": {"r²SCAN": 1.45, "PBEsol": 1.38, "RPBE": 1.3}, "log10_of_the_hop's_rate_per_s": {"100 °C": {"r²SCAN": 6.8, "PBEsol": 7.4, "RPBE": 7.2, "spread": 0.6}, "400 °C": {"r²SCAN": 9.8, "PBEsol": 10.1, "RPBE": 10.0, "spread": 0.3}}, "in_r²SCAN": {"with_no_vacancy": {"distance_from_the_site_Å": 0.2, "neighbours": {"Ru": {"count": 3, "shortest_Å": 2.48, "mean_Å": 2.56}, "Ti": {"count": 7, "shortest_Å": 2.59, "mean_Å": 2.69}}, "charge_e": -0.96, "volume_Å³": 18.1, "moment_μB": 0.0}, "at_the_start": {"neighbours": {"Ru": {"count": 2, "shortest_Å": 2.49, "mean_Å": 2.59}, "Ti": {"count": 7, "shortest_Å": 2.58, "mean_Å": 2.66}}, "charge_e": -1.29, "volume_Å³": 21.0, "moment_μB": 0.0, "atoms_near": "Ru -0.35 -0.36 -2.44; Ti 0.84 -2.26 -0.91; Ti -2.11 -0.44 1.44; Ti -0.85 2.32 0.95; Ti -2.26 0.50 -1.29; Ru -1.75 -1.98 -0.53; Ti 1.01 1.87 -1.69; Ti 2.60 0.58 0.52; Ti 0.91 -1.49 2.09; Ru 2.40 -0.52 -2.15"}, "at_the_top": {"neighbours": {"Ru": {"count": 1, "shortest_Å": 2.91, "mean_Å": 2.91}, "Ti": {"count": 8, "shortest_Å": 2.52, "mean_Å": 2.76}}, "charge_e": -1.51, "volume_Å³": 23.2, "moment_μB": 0.0, "atoms_near": "Ti -1.46 2.00 0.47; Ti 2.54 -0.14 -0.20; Ti -2.25 -0.99 0.82; Ti 0.70 -2.06 1.58; Ti 0.69 1.26 -2.29; Ru 1.78 2.30 -0.15; Ti 0.43 -2.55 -1.36; Ti -2.39 -0.01 -1.80; Ti -0.72 0.42 2.96; Ru -0.63 -0.92 -3.03; Ru -2.13 -2.58 -1.15; Ti 0.84 2.75 2.13"}, "moving_most_across_the_top": "the guest", "at_the_end": {"neighbours": {"Ru": {"count": 2, "shortest_Å": 2.51, "mean_Å": 2.52}, "Ti": {"count": 7, "shortest_Å": 2.49, "mean_Å": 2.66}}, "charge_e": -1.29, "volume_Å³": 20.7, "moment_μB": 0.0}, "jump_Å": 2.8, "neighbours_left_behind": 6, "other_atoms_that_moved_over_1_Å": [], "band": [[0.0, 0.0], [0.3, 0.17], [0.9, 0.43], [1.5, 0.33], [2.0, 0.38], [2.5, 0.23], [2.8, 0.01]], "moved_with_spin": false, "rise_in_the_cell's_pressure_from_start_to_top_GPa": -0.11, "estimated_change_at_a_relaxed_volume_eV": {"barrier": -0.01}}}, {"hop": 3, "cell": 2, "between_sites_of": "Ru", "barrier_eV": {"r²SCAN": 0.74, "PBEsol": 0.7, "RPBE": 0.63}, "end_over_start_eV": {"r²SCAN": 0.24, "PBEsol": 0.22, "RPBE": 0.17}, "substitution_energy_eV": {"r²SCAN": -1.54, "PBEsol": -1.73, "RPBE": -1.45}, "binding_to_the_vacancy_eV": {"r²SCAN": -0.03, "PBEsol": -0.06, "RPBE": -0.05}, "activation_over_the_host's_own_atom_eV": {"r²SCAN": 0.05, "PBEsol": 0.11, "RPBE": 0.03}, "vacancy's_formation_energy_with_no_guest_eV": {"PBEsol": 1.84, "RPBE": 1.68}, "log10_of_the_hop's_rate_per_s": {"100 °C": {"r²SCAN": 2.9, "PBEsol": 3.4, "RPBE": 4.4, "spread": 1.5}, "400 °C": {"r²SCAN": 7.6, "PBEsol": 7.9, "RPBE": 8.5, "spread": 0.9}}, "in_r²SCAN": {"with_no_vacancy": {"distance_from_the_site_Å": 0.4, "neighbours": {"Ru": {"count": 7, "shortest_Å": 2.47, "mean_Å": 2.63}, "Ti": {"count": 4, "shortest_Å": 2.7, "mean_Å": 2.73}}, "charge_e": -0.13, "volume_Å³": 13.9, "moment_μB": 0.0}, "at_the_start": {"neighbours": {"Ru": {"count": 6, "shortest_Å": 2.45, "mean_Å": 2.64}, "Ti": {"count": 4, "shortest_Å": 2.65, "mean_Å": 2.68}}, "charge_e": -0.19, "volume_Å³": 14.8, "moment_μB": 0.0, "cell's_moment_μB": 1.1, "atoms_near": "Ru -2.33 -0.71 0.29; Ru 0.53 1.43 -1.97; Ru 2.47 0.73 0.20; Ru -0.44 -2.58 0.19; Ti 0.61 2.55 0.37; Ti -1.56 -0.06 -2.14; Ti 1.01 0.20 2.49; Ti 1.89 -1.95 -0.01; Ru -1.28 1.15 2.14; Ru 0.67 -1.54 -2.39; Ru -1.23 -1.50 2.58; Ti 2.62 -0.09 -2.31"}, "at_the_top": {"neighbours": {"Ru": {"count": 3, "shortest_Å": 2.34, "mean_Å": 2.4}, "Ti": {"count": 4, "shortest_Å": 2.53, "mean_Å": 2.72}}, "charge_e": -0.21, "volume_Å³": 17.0, "moment_μB": 0.0, "cell's_moment_μB": 0.3, "atoms_near": "Ru -1.45 -1.81 0.27; Ru -0.74 0.27 2.26; Ru 1.37 0.41 -2.00; Ti 1.81 1.75 0.25; Ti -0.60 -1.15 -2.21; Ti -2.83 0.14 -0.12; Ti 1.72 -0.68 2.33; Ti -1.58 2.46 1.48; Ti -1.59 1.82 -2.23; Ru -0.33 -2.46 2.49; Ru 3.54 -0.19 0.11; Ru 0.54 3.14 -1.59"}, "moving_most_across_the_top": "the guest", "at_the_end": {"neighbours": {"Ru": {"count": 4, "shortest_Å": 2.4, "mean_Å": 2.58}, "Ti": {"count": 6, "shortest_Å": 2.55, "mean_Å": 2.72}}, "charge_e": -0.57, "volume_Å³": 16.3, "moment_μB": 0.0}, "jump_Å": 2.53, "neighbours_left_behind": 6, "other_atoms_that_moved_over_1_Å": [], "band": [[0.0, 0.0], [0.0, 0.05], [0.1, 0.13], [0.4, 0.25], [0.9, 0.54], [1.4, 0.71], [1.9, 0.6], [2.1, 0.41], [2.3, 0.26], [2.5, 0.19]], "moved_with_spin": false, "rise_in_the_cell's_pressure_from_start_to_top_GPa": 0.31, "estimated_change_at_a_relaxed_volume_eV": {"barrier": 0.01}}}, {"hop": 4, "cell": 3, "between_sites_of": "Ti", "no_barrier": "Beside this guest, a host atom (Ru) moved into the vacancy, so the guest doesn't make this hop.", "no_binding": "The vacancy didn't stay open beside this guest.", "substitution_energy_eV": {"r²SCAN": -0.44, "PBEsol": -0.67, "RPBE": -0.46}, "vacancy's_formation_energy_with_no_guest_eV": {"r²SCAN": 2.28, "PBEsol": 2.26, "RPBE": 2.06}, "in_r²SCAN": {"with_no_vacancy": {"distance_from_the_site_Å": 0.1, "neighbours": {"Ru": {"count": 7, "shortest_Å": 2.48, "mean_Å": 2.62}, "Ti": {"count": 5, "shortest_Å": 2.61, "mean_Å": 2.89}}, "charge_e": -0.02, "volume_Å³": 13.6, "moment_μB": 0.0}, "at_the_start": {"neighbours": {"Ru": {"count": 7, "shortest_Å": 2.4, "mean_Å": 2.57}, "Ti": {"count": 3, "shortest_Å": 2.67, "mean_Å": 2.83}}, "charge_e": 0.3, "volume_Å³": 12.3, "moment_μB": 0.0}}}], "run_times": ["r²SCAN relaxations and elastic bands in our DFT code, for a hop into a vacancy, 4 runs (99 atoms): 27 to 46 s each on one H200.", "searches for lower electronic states, and single points in r²SCAN, PBEsol and RPBE, in our DFT code, 6 runs (99 to 100 atoms): 41 to 124 s each on one H200.", "a search for paths on the learned potential PET-MAD-S 1.6, 4 runs (99 atoms): 579 to 782 s each on 4 vCPUs (AMD EPYC).", "r²SCAN relaxations and elastic bands in our DFT code, for a hop into a vacancy, 4 runs (99 atoms): 26 to 46 s each on one H100.", "searches for lower electronic states, and single points in r²SCAN, PBEsol and RPBE, in our DFT code, 9 runs (99 to 100 atoms): 38 to 149 s each on one H100.", "r²SCAN relaxations in our DFT code, of a guest on the host's site, 4 runs (100 atoms): 164 to 276 s each on 8 vCPUs (AMD EPYC 9755).", "r²SCAN relaxation of an element's crystal in our DFT code, 3 runs (2 atoms): 6 to 12 s each on 8 vCPUs (AMD EPYC).", "PBEsol relaxation of an element's crystal in our DFT code, 3 runs (2 atoms): 5 to 9 s each on 8 vCPUs (AMD EPYC).", "RPBE relaxation of an element's crystal in our DFT code, 3 runs (2 atoms): 6 to 8 s each on 8 vCPUs (AMD EPYC)."]}